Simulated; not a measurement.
{"formula": "NdSI", "space_group": "R-3m", "property": "refractive index and optical absorption", "method": {"name": "r²SCAN+rVV10 by independent particles, moved to HSE06's gap, without excitons, local fields, phonons or spin–orbit coupling", "program": "our DFT code", "known_error": "We have no test with 4f electrons held in the core, and in our tests on 54 other crystals with direct gaps over 1.2 eV, it missed the refractive index measured below the gap by 3% on average."}, "notes": ["Local fields would lower the index and the absorption most for light polarised perpendicular to its layers. In our tests on four layered semiconductors, that index less the one within the layers was 0.2 to 0.6 too high, so a large birefringence may be half the real one, and a small one many times too small or of the wrong sign. If p, d or f levels of I form a band edge, spin–orbit coupling mixes them, which can shrink the spread between polarisations. The 4f electrons of Nd are held in the core, so every transition from or to them is missing, and the real crystal can absorb light below these onsets.", "The onsets share the error of HSE06's gap. In our tests on six semiconductors with 4f electrons in the core, HSE06's gap was narrower than the measured one, mostly an edge of absorption, by 0.35 eV on average and by up to 0.6.", "The remaining notes are on the crystal's structure and ground state.", "Nd is calculated as trivalent, with its 4f electrons held in the core, so their moment and levels are left out. Its PAW file is pslibrary's, regenerated with an added f projector that was set by agreement with VASP.", "The gap in r²SCAN+rVV10 is usually too narrow, but the 4f levels that are left out, above all Pr's and Tb's, can really lie inside a wide gap, and make the real one narrower still.", "With spin–orbit coupling a gap in r²SCAN+rVV10 is usually too narrow, so it needn't be nearer the real one than the gap without.", "The ground state's values with spin–orbit coupling are our DFT code's without it, plus the changes that VASP finds in r²SCAN, since our DFT code can't add it with our PAW files that hold 4f electrons in the core."], "caution": "Some of these results are doubtful; see the notes after them.", "values": {"refractive_index_at_long_wavelengths": 2.25, "electronic_permittivity": 5.05, "refractive_index_at_589_nm": 2.35, "refractive_index_at_589_nm_by_polarisation": {"across c": 2.37, "along c": 2.31}, "birefringence_at_long_wavelengths": 0.054, "birefringence_at_589_nm": 0.067, "abbe_number": 16, "onset_of_direct_absorption_at_1_per_μm_eV": 3.61, "onset_above_band_gap_eV": 0.34, "onset_of_direct_absorption_at_10_per_μm_eV": 4.16, "direct_absorption_at_589_nm_per_μm": 0, "efficiency_of_an_ideal_solar_cell_0.5_μm_thick_by_direct_absorption_percent": 0.7}, "structure": {"cell": {"a": 4.624, "c": 32.799}, "sites": [["Nd", "6c", 0, 0, 0.1115], ["S", "6c", 0, 0, 0.1985], ["I", "6c", 0, 0, 0.3837]], "relaxed_in": "r²SCAN+rVV10", "starting_structure": "a guess, made by putting other elements into another crystal's structure, and relaxing or resizing it with learned potentials"}, "ground_state": {"method": "r²SCAN+rVV10", "program": "our DFT code", "energy_above_hull_meV_per_atom": 0, "magnetic_order_without_4f_moments": "none"}, "notes_on_the_results": {"notes": ["Every transition is moved up by 0.58 eV, which makes the least direct gap 3.59 eV, as in HSE06. The band gap in HSE06 is 3.27 eV, and without phonons nothing is absorbed between the two.", "The transition across r²SCAN+rVV10's least direct gap, at Γ, is allowed: its Kane energy 2|p|²/m is 1.64 eV, as a mean over polarisations (2.5 across c and 0.00 along c). That is summed over the 2 transitions within about 0.03 eV of the lowest.", "Some polarisation reaches 1 per μm at 3.60 eV, and at 3.86 eV all of them do, a spread of 0.27 eV. By axis, it is first reached at 3.60 eV across c and 3.86 eV along c.", "Up to 11 eV, the mean ε₂, smoothed by 0.1 eV, has a peak of 9.9 at 6.7 eV.", "Spin–orbit coupling, which is left out, narrows the least direct gap by an estimated 0.11 eV, and may move the onsets by as much.", "The remaining notes are on the crystal's structure and ground state.", "The ground state's band edges weren't searched for again with spin–orbit coupling, so its gap with that may be too wide."]}, "run_times": {"this_property": ["Our DFT code, HSE06 single point with band energies (6 atoms, 50 k-points, bands at 4 k-points): 71 s on 16 vCPUs (Intel Xeon).", "Our DFT code, r²SCAN+rVV10 single point with independent-particle optics (6 atoms, 100 k-points, 80 bands, k·p interpolation between the k-points): 37 s on 4 vCPUs (Intel Xeon).", "Our DFT code, r²SCAN+rVV10 single point with independent-particle optics (6 atoms, 100 k-points, 1 k-point for the optics, 25 empty bands): 23 s on 4 vCPUs (Intel Xeon).", "Together these used 23 vCPU-minutes."]}}